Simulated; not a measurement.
{"formula": "Cs2PaBr6", "space_group": "Fm-3m", "property": "relaxed structure and formation energy", "method": {"name": "r²SCAN+rVV10", "program": "dft", "known_error": "On compounds of Pa to Cm in our tests, with or without rVV10, it missed over 50 measured formation enthalpies by 0.07 to 0.08 eV per atom and 147 volumes by 2.2% on average. Its competing phases and elements may have used any of our builds. Put on one zero, their energies agreed within 0.13 meV per atom in nine of ten, but about one magnetic run in fifty ended in another state."}, "notes": ["The values with spin–orbit coupling rest on a further run, with no atom moved and the spins started along c. All the others leave it out. With Pa to Cm we haven't tested the coupling's effect on the formation energy against measurement, and it can differ much between functionals and between programs.", "The hull is built from a list of measured and predicted phases of these elements, in the same method. Most of those were relaxed by a learned potential and then loosely by DFT, which in a few left the potential's cell as it was.", "In our tests the cohesive energies of Th to Cm missed by up to 1 eV per atom.", "The formation energy is relative to bcc Cs, tetragonal Pa and solid Br₂.", "Our list of phases has no other structure of this formula, so none was compared.", "Few compounds of Pa have been made, so a missing competing phase is likelier than usual.", "A partly filled 5f shell has several states in r²SCAN, and a calculation can end in one that is up to 0.1 eV per atom above the lowest, with another gap and another ranking of the magnetic orders.", "The moments on protactinium are the spins alone, without the orbital moment, which opposes the spin and is usually as large or larger. The real moments on protactinium, and their order, may be quite different, or they may vanish.", "Protactinium has no stable isotope, so this crystal is radioactive.", "With spin–orbit coupling a gap in r²SCAN+rVV10 is usually too narrow, so it needn't be nearer the real one than the gap without.", "r²SCAN+rVV10 can choose the wrong magnetic order, or give one to a crystal that really has none."], "caution": "Some of these results are doubtful; see the notes after them.", "structure": {"cell": {"a": 11.042}, "sites": [["Cs", "8c", 0.25, 0.25, 0.25], ["Pa", "4a", 0, 0, 0], ["Br", "24e", 0.253, 0, 0]], "relaxed_in": "r²SCAN+rVV10", "before_relaxation": {"source": "a calculated one from the Open Quantum Materials Database", "space_group": "I4/mmm", "cell": {"a": 8.174, "c": 11.122}, "sites": [["Cs", "4d", 0, 0.5, 0.25], ["Pa", "2a", 0, 0, 0], ["Br", "4e", 0, 0, 0.2522], ["Br", "8h", 0.2429, 0.2429, 0]]}}, "values": {"formation_energy_eV_per_atom": -1.963, "energy_above_hull_meV_per_atom": 0, "cohesive_energy_eV_per_atom": 3.89, "band_gap_eV": 1.22, "gap_is_direct": true, "least_direct_gap_eV": 1.22, "density_g_per_cm3": 4.82, "volume_Å3_per_atom": 37.39, "magnetic_order": "ferromagnetic", "kind_of_order_is_decided_in_this_method": false, "net_moment_μB_per_formula_unit": 1.0, "formation_energy_with_spin_orbit_eV_per_atom": -1.96, "band_gap_with_spin_orbit_eV": 1.04, "dimensions_of_bonding": 3, "is_polar": false, "nearest_neighbours_Å": {"Pa–Br": 2.79, "Cs–Br": 3.9}, "neighbours": {"Cs": "12 Br at 3.90 Å [CsBr₁₂ cuboctahedron]", "Pa": "6 Br at 2.79 Å [PaBr₆ octahedron]", "Br": "1 Pa at 2.79 Å and 4 Cs at 3.90 Å"}, "lowest_mixture_of_other_formulas": [{"formula": "PaBr4", "space_group": "I4_1/a", "share_of_atoms": 0.556, "formation_energy_eV_per_atom": -1.688, "structure_is_by_analogy": true}, {"formula": "CsBr", "space_group": "Pm-3m", "share_of_atoms": 0.444, "formation_energy_eV_per_atom": -2.06, "structure_is_from": "the Materials Project"}], "energy_above_that_mixture_meV_per_atom": -110}, "notes_on_the_results": {"notes": ["DFT reaches this structure both by itself and after a learned potential has taken the relaxation's first steps. No distortion of lower symmetry was looked for, except any that an order of spins or orbitals brings, so the crystal may be unstable against one.", "Another state ties with parallel spins, which are shown by convention.", "The crystal's relaxation began in space group I4/mmm with 9 atoms in the primitive cell, and ended within 0.03 Å of the higher symmetry of space group Fm-3m.", "The PaBr₄ in the mixture lies 4 meV per atom below a measured form, which is in space group I4_1/amd (COD 1527192).", "The relaxed crystal is itself among the listed phases, one built by analogy with a form of Cs₂NpBr₆.", "The magnetic order is undecided, since the lowest states are too close to rank with confidence. The spins lie 7.8 Å or more apart and hardly couple, so they would be paramagnetic at all but the lowest temperatures.", "The gap depends on the order: in r²SCAN+rVV10 and on the same k-points, another state, with opposed spins and no net moment, has a gap that is 0.06 eV wider.", "The band gap is direct, at L. Both edges of the gap belong to the majority spin. The valence bands are as high at W, to within 0.01 eV. r²SCAN puts the filled 5f levels of protactinium too high and the empty ones too low, so the real gap may be much wider than r²SCAN's, as it was by 1.5 to 2 eV in our tests of three dioxides."]}, "run_times": {"relaxation_and_ground_state": ["The learned potential PET-MAD, first guess at the structure, which DFT may not use (9 atoms): 13 s on 4 vCPUs (AMD EPYC).", "r²SCAN+rVV10 single point, 7 runs: from 7 s (9 atoms, 3×3×3 k-mesh, light settings) to 23 s (18 atoms, 16 k-points, spin-polarised, light settings) on 4 vCPUs (Intel Xeon), summing to 97 s.", "r²SCAN+rVV10 single point (18 atoms, 16 k-points, spin-polarised, light settings): 14 s on 16 vCPUs (Intel Xeon).", "r²SCAN+rVV10 relaxation, 3 runs (9 atoms, spin-polarised): from 20 s (16 k-points, 4 steps) to 25 s (3×3×3 k-mesh, 5 steps) on 4 vCPUs (Intel Xeon), summing to 67 s.", "r²SCAN+rVV10 relaxation, 4 runs (spin-polarised): from 8 s (9 atoms, 128 k-points, 2 steps) to 20 s (18 atoms, 16 k-points, 6 steps) on 16 vCPUs (Intel Xeon), summing to 61 s.", "r²SCAN+rVV10 single point with band energies, 3 runs (9 atoms, 128 k-points, spin-polarised): from 11 s (bands at 37 k-points) to 14 s (bands at 43 k-points) on 16 vCPUs, summing to 36 s.", "r²SCAN+rVV10 single point with band energies (9 atoms, 16 k-points, bands at 14 k-points, spin-polarised): 16 s on 4 vCPUs (Intel Xeon).", "r²SCAN+rVV10+SOC single point with band energies, 2 runs (9 atoms, 16 k-points): 13 s (bands at 14 k-points) and 15 s (with a search for the band edges over many further k-points) on 16 vCPUs (Intel Xeon).", "Together these used 50 vCPU-minutes."]}}